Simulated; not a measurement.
{"formula": "Mo5Si3", "space_group": "I4/mcm", "property": "dilute substitutional solute", "of": {"solute": "Pt"}, "method": {"name": "r²SCAN supercell, relaxed in a fixed cell and corrected for its strain", "program": "dft", "known_error": "In pure non-magnetic metals, plain r²SCAN missed 22 measured heats of solution by 0.13 eV on average and up to 0.5, 32 changes of volume by 0.6 Å³ and up to 3.8, with transition metals' the worst, and 18 bindings with a vacancy by 0.07 eV and up to 0.2, and all three heats at saturation were 0.3 to 0.7 eV too high; no compound was checked."}, "notes": ["One atom of Pt took the place of one of Si or Mo in a supercell of 48 atoms that repeats every 9.6 Å, and the atoms were relaxed in the fixed cell. Each of four unlike sites was calculated.", "No site between the atoms was calculated. Each relaxation kept its starting symmetry, so a lower form with less would have been missed. Zero-point motion and the entropy of vibrations are left out.", "An element's sites are numbered in the order in which the structure lists them."], "values": {"replaces": "Si", "site": ["Si", "8h", 0.1672, 0.6672, 0], "heat_of_solution_from_its_element_eV": 0.01, "chemical_potential_of_the_replaced_atom_for_that_heat_from_its_element_eV": -0.75, "heat_of_solution_at_saturation_eV": 0.79, "change_of_volume_Å3_per_solute_atom": 4.3}, "structure": {"cell": {"a": 9.64, "c": 4.895}, "sites": [["Mo", "4b", 0, 0.5, 0.25], ["Mo", "16k", 0.0768, 0.2239, 0], ["Si", "4a", 0, 0, 0.25], ["Si", "8h", 0.1672, 0.6672, 0]], "relaxed_in": "r²SCAN", "starting_structure": "a measured one from the Crystallography Open Database"}, "ground_state": {"method": "r²SCAN", "program": "dft", "energy_above_hull_meV_per_atom": 0, "magnetic_order": "none"}, "notes_on_the_results": {"notes": ["Its heat of solution on Si2 is 0.01 eV, counted from fcc Pt (space group Fm-3m). That is for the growth of the host that favours the solute most, with a chemical potential, counted from the element at 0 K, of −0.75 eV for Si, in equilibrium with solid Mo₃Si from the Materials Project. It would be 0.07 eV on Si1, 0.25 eV on Mo2 and 0.47 eV on Mo1, in the growth that favours each. So those differences aren't site preferences. In a growth in which the host is poorest in Si, the Pt prefers the site of Si2 to that of Mo2 by 0.35 eV. In a growth in which the host is poorest in Mo, the Pt prefers the site of Si2 to that of Mo2 by 0.04 eV. At saturation the heat on Si2 is 0.79 eV, with chemical potentials, counted from the elements at 0 K, of −0.78 eV for Pt and −0.75 eV for Si, in equilibrium with solid Mo₃Si from the Materials Project and solid Pt₂Si from the Materials Project. The higher that is, the less dissolves.", "Relaxing moves the nearest atoms: 10 Mo by 0.03 Å outwards on average. By the cell's stress and the host's bulk modulus, each atom of Pt would swell the crystal by 4.3 Å³, or 31% of a mean atom's volume. For the fixed cell's strain, 0.01 eV has been taken off its energy there. The Pt has next to no moment."]}, "run_times": {"this_property": ["Choice of a supercell: 2 s on 16 vCPUs (AMD EPYC).", "r²SCAN single point, 11 runs: from 30 s (48 atoms, 3×3×3 k-mesh, spin-polarised) to 2.2 min (48 atoms, 200 k-points) on 16 vCPUs (AMD EPYC), summing to 11 min.", "r²SCAN relaxation in a fixed cell, 8 runs (48 atoms, 3×3×3 k-mesh): from 23 s (4 steps) to 50 s (6 steps) on 16 vCPUs (AMD EPYC), summing to 4.4 min.", "Together these used 4.2 vCPU-hours.", "Its runs, timed or not, include those on the perfect crystal, but not any shared ones behind its elements' energies and its competing phases."]}}